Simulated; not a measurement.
{"material": "P6₃/mmc Ti₂GaN(0001) on Fm-3m PrH₂(111)", "family": "joints between two conductors", "design": {"substrate": "PrH2", "film": "Ti2GaN", "fit": 1}, "method": "One abrupt interface between two stoichiometric slabs in vacuum, at 0 K, with the film strained to the substrate. Indices are on the axes of each space group's standard setting. Each crystal was relaxed beforehand in r²SCAN+rVV10 in VASP. The learned potential PET-MAD ranked its faces and endings, and with D3 chose the arrangement, and but for magnetic metals and some other magnets set the film's thinning and inner displacements and each slab's far face, which DFT holds as they are. r²SCAN+rVV10 in our DFT code (PAW, 480 eV, dipole correction) relaxed up to 6 Å on each side of the interface, and the same atoms of each slab alone, for up to three pairs of endings. The values are those of the pair with the highest work of separation less the cost of its two cuts, which is the potential's less what the bare slabs gain in DFT.", "check_against_measurements": {"summary": "The works were compared with published values for 30 pairs. The 6 pairs of solid elements, whose values rest on estimated surface energies, were 0.27 J/m² off (root mean square), but the 24 of a metal on a carbide, nitride or boride, mostly measured as liquid drops and then raised by 28% (the median by which the solid metals' calculated surface energies exceed their liquids' measured surface tensions), were 1.3 J/m² too high on average, and their differences hardly beat predicting none (1.15 against 1.26 J/m²). The work functions of 41 faces, nearly all of elements, were 0.31 eV off, and 0.11 eV too low on average. Works between other compounds, and the distance, are unchecked. About a fifth of the library was added after this comparison: most of its magnets, ordered alloys and semimetals, every crystal of over 24 atoms, and those with Pr, Nd or a noble gas.", "properties": {"work of separation": {"bar": "missed, with an error in a change of 1.18 J/m², against a bar of 0.45 and 1.44 for predicting no change", "least_change_taken_as_resolved": "1.45 J/m²"}, "contact potential": {"bar": "missed, with an error in a change of 0.41 eV, against a bar of 0.30 and 0.82 for predicting no change", "least_change_taken_as_resolved": "0.45 eV"}}}, "warnings": ["The 4f electrons of Pr are held in the core, as for a trivalent atom, by pslibrary's PAW files with an added f projector that was set by agreement with VASP.", "Nothing tests how far the two crystals would react in time, or whether this interface could be grown. Other faces, endings or oxygen contents can give very different values."], "caution": "Some of these results are doubtful; see the notes after them.", "substrate": {"formula": "PrH2", "space_group": "Fm-3m", "lattice_lengths_A": [5.542, 5.542, 5.542], "face": "(111)", "cells_in_the_ending": 1, "outer_planes_before_relaxing": "H, Pr at 0.8 Å, H at 1.6 Å", "on_the_relaxed_bare_face": "each element's outermost atom lies at a depth of 0.0 Å for H and 0.9 Å for Pr", "bare_work_function_eV": 2.87}, "film": {"formula": "Ti2GaN", "space_group": "P6_3/mmc", "lattice_lengths_A": [2.993, 2.993, 13.243], "face": "(0001)", "cells_in_the_ending": 1, "outer_planes_before_relaxing": "Ti, N at 1.2 Å, Ti at 2.3 Å", "on_the_relaxed_bare_face": "each element's outermost atom lies at a depth of 0.0 Å for Ti, 1.1 Å for N and 4.5 Å for Ga", "note": "The lattice lengths are the unstrained crystal's, and the bare levels the strained film's.", "bare_work_function_eV": 4.84}, "fit": "7 cells of Ti₂GaN(0001) on 4 of PrH₂(111), with [41-50] along [10-1], in 53.2 Å² and 104 atoms; the film is strained by −1.0% and −1.0% in the plane and +0.7% along its normal", "values": {"work_of_separation_J_per_m2": 2.54, "shortest_distance_across_A": 1.96, "contact_potential_eV": 1.97}, "standard_errors": {}, "definitions": {"work_of_separation_J_per_m2": "The energy to part the interface into two relaxed slabs, with the film still strained.", "shortest_distance_across_A": "The shortest distance between an atom of the substrate and one of the film.", "contact_potential_eV": "The film's work function less the substrate's, on the bare faces that join."}, "search": ["the learned potential PET-MAD, with D3's dispersion, relaxed 32 placings of 2 pairs of endings, and has a work of separation of 2.71 J/m² for this one", "PrH₂ ends, before relaxing and in one cell of its face, in H, Pr at 0.8 Å, H at 1.6 Å", "Ti₂GaN ends, before relaxing and in one cell of its face, in Ti, N at 1.2 Å, Ti at 2.3 Å", "the potential has no spin, and was given La in place of Pr"], "other_endings": [], "bonding": "shortest distance across 1.96 Å (Ti–H, the film's atom first); contacts within 1.17 times their covalent radii and 0.7 Å of both atoms' shortest: Ti–H 18.8 per nm² at 1.96–2.03 Å", "structure": {"cell_A": [[7.837, 0.0, 0.0], [-3.918, 6.787, 0.0], [0.0, 0.0, 38.4]], "symbols": "H Pr H H Pr H H Pr H H Pr H H Pr H H Pr H H Pr H H Pr H H Pr H H Pr H H Pr H H Pr H H Pr H H Pr H H Pr H H Pr H Ga Ti N Ti Ga Ti N Ti Ga Ti N Ti Ga Ti N Ti Ga Ti N Ti Ga Ti N Ti Ga Ti N Ti Ga Ti N Ti Ga Ti N Ti Ga Ti N Ti Ga Ti N Ti Ga Ti N Ti Ga Ti N Ti Ga Ti N Ti", "substrate_atoms": 48, "positions_from_the_learned_potential_A": [[-0.0, 2.26, 6.83], [-0.0, 6.78, 7.77], [1.95, 1.13, 8.55], [3.92, 0.0, 10.12], [1.96, 1.13, 11.0], [0.0, 2.26, 11.85], [1.96, 1.13, 13.44], [0.01, 2.26, 14.29], [3.92, 0.0, 15.06], [0.0, 2.27, 16.7], [-3.9, 6.76, 17.58], [2.24, 0.35, 19.41], [-1.96, 5.66, 6.83], [1.96, 3.39, 7.77], [-0.01, 4.52, 8.55], [1.96, 3.39, 10.12], [0.0, 4.52, 11.0], [-1.96, 5.66, 11.85], [0.0, 4.53, 13.44], [-1.96, 5.65, 14.29], [1.96, 3.39, 15.09], [-1.93, 5.65, 16.7], [5.85, 3.41, 17.58], [0.56, 5.16, 19.41], [3.91, 2.26, 6.83], [3.92, 6.78, 7.77], [5.87, 1.13, 8.55], [7.84, 0.0, 10.12], [5.88, 1.13, 11.0], [3.92, 2.26, 11.85], [5.88, 1.13, 13.44], [3.92, 2.27, 14.29], [0.0, 0.01, 15.1], [3.9, 2.25, 16.7], [3.93, 0.01, 17.5], [5.06, 1.3, 19.41], [1.96, 5.66, 6.83], [5.88, 3.39, 7.77], [3.91, 4.52, 8.55], [5.88, 3.39, 10.12], [3.92, 4.52, 11.0], [1.96, 5.66, 11.85], [3.92, 4.53, 13.44], [1.97, 5.66, 14.29], [-1.95, 3.4, 15.1], [1.97, 5.69, 16.7], [2.0, 3.43, 17.58], [3.93, 4.53, 18.49], [-2.23, 4.21, 31.57], [3.92, 4.54, 29.4], [-2.8, 5.83, 28.24], [-2.24, 4.21, 27.07], [3.92, 4.54, 24.93], [-2.24, 4.22, 22.77], [-2.8, 5.83, 21.61], [3.92, 4.54, 20.38], [2.81, 3.24, 31.57], [1.13, 3.57, 29.4], [2.24, 4.86, 28.24], [2.8, 3.24, 27.07], [1.12, 3.57, 24.93], [2.81, 3.25, 22.77], [2.25, 4.86, 21.61], [1.07, 3.58, 20.52], [5.05, 1.3, 31.57], [3.36, 1.63, 29.4], [4.48, 2.92, 28.24], [5.04, 1.3, 27.07], [3.36, 1.63, 24.93], [5.03, 1.3, 22.79], [4.48, 2.93, 21.61], [3.37, 1.63, 20.46], [0.01, 2.27, 31.57], [6.16, 2.6, 29.4], [-0.56, 3.89, 28.24], [0.0, 2.27, 27.07], [6.16, 2.6, 24.93], [0.0, 2.28, 22.8], [-0.57, 3.9, 21.64], [6.17, 2.55, 20.52], [2.25, 0.34, 31.57], [0.57, 0.66, 29.4], [1.68, 1.95, 28.24], [2.24, 0.33, 27.07], [0.56, 0.66, 24.93], [2.25, 0.33, 22.79], [1.69, 1.96, 21.64], [0.6, 0.69, 20.52], [0.57, 5.18, 31.57], [-1.11, 5.51, 29.4], [3.92, 0.01, 28.24], [0.56, 5.18, 27.07], [-1.12, 5.51, 24.93], [0.56, 5.19, 22.79], [3.92, 0.01, 21.63], [-1.12, 5.51, 20.47], [3.37, 6.15, 31.57], [1.69, 6.47, 29.4], [6.72, 0.98, 28.24], [3.36, 6.15, 27.07], [1.68, 6.48, 24.93], [3.36, 6.15, 22.77], [6.72, 0.97, 21.64], [1.68, 6.47, 20.46]], "relaxed_positions_A": [[-0.0, 2.26, 6.83], [-0.0, 6.78, 7.77], [1.95, 1.13, 8.55], [3.92, 0.0, 10.12], [1.96, 1.13, 11.0], [0.0, 2.26, 11.85], [1.96, 1.13, 13.4], [0.0, 2.26, 14.26], [3.92, 0.0, 15.03], [0.0, 2.27, 16.66], [-3.84, 6.75, 17.42], [2.26, 0.33, 19.29], [-1.96, 5.66, 6.83], [1.96, 3.39, 7.77], [-0.01, 4.52, 8.55], [1.96, 3.39, 10.12], [0.0, 4.52, 11.0], [-1.96, 5.66, 11.85], [0.01, 4.52, 13.4], [-1.95, 5.65, 14.24], [1.97, 3.4, 15.02], [-1.91, 5.61, 16.66], [5.81, 3.36, 17.42], [0.56, 5.2, 19.3], [3.91, 2.26, 6.83], [3.92, 6.78, 7.77], [5.87, 1.13, 8.55], [7.84, 0.0, 10.12], [5.88, 1.13, 11.0], [3.92, 2.26, 11.85], [5.88, 1.14, 13.4], [3.91, 2.26, 14.24], [0.01, -0.0, 15.02], [3.86, 2.26, 16.66], [3.92, 0.01, 17.44], [5.03, 1.29, 19.29], [1.96, 5.66, 6.83], [5.88, 3.39, 7.77], [3.91, 4.52, 8.55], [5.88, 3.39, 10.12], [3.92, 4.52, 11.0], [1.96, 5.66, 11.85], [3.92, 4.53, 13.4], [1.96, 5.67, 14.24], [-1.96, 3.4, 15.02], [1.99, 5.72, 16.66], [1.97, 3.48, 17.42], [3.92, 4.53, 18.29], [-2.22, 4.21, 31.5], [3.93, 4.53, 29.33], [-2.79, 5.83, 28.16], [-2.23, 4.21, 26.99], [3.93, 4.54, 24.85], [-2.24, 4.22, 22.67], [-2.8, 5.82, 21.51], [3.92, 4.54, 20.25], [2.81, 3.24, 31.5], [1.13, 3.56, 29.33], [2.25, 4.86, 28.16], [2.81, 3.24, 26.99], [1.13, 3.57, 24.85], [2.81, 3.25, 22.67], [2.26, 4.86, 21.51], [1.09, 3.59, 20.41], [5.05, 1.3, 31.5], [3.37, 1.63, 29.33], [4.49, 2.92, 28.16], [5.04, 1.3, 26.99], [3.37, 1.63, 24.85], [5.04, 1.3, 22.7], [4.48, 2.93, 21.51], [3.35, 1.64, 20.35], [0.02, 2.27, 31.5], [6.17, 2.59, 29.33], [-0.55, 3.89, 28.16], [0.01, 2.27, 26.99], [6.16, 2.6, 24.85], [0.01, 2.28, 22.7], [-0.57, 3.89, 21.54], [6.16, 2.56, 20.41], [2.25, 0.33, 31.5], [0.57, 0.66, 29.33], [1.69, 1.95, 28.16], [2.25, 0.33, 26.99], [0.57, 0.66, 24.85], [2.25, 0.34, 22.69], [1.69, 1.96, 21.54], [0.6, 0.68, 20.41], [0.58, 5.18, 31.5], [-1.11, 5.5, 29.33], [3.93, 0.01, 28.16], [0.57, 5.18, 26.99], [-1.11, 5.51, 24.85], [0.56, 5.19, 22.69], [3.92, 0.01, 21.54], [-1.12, 5.49, 20.35], [3.37, 6.15, 31.5], [1.69, 6.47, 29.33], [6.72, 0.98, 28.16], [3.36, 6.15, 26.99], [1.69, 6.48, 24.85], [3.36, 6.14, 22.66], [6.73, 0.97, 21.54], [1.7, 6.48, 20.35]], "largest_force_eV_per_A": 0.032}, "notes_on_the_results": {"warnings": ["The joined cell has rearranged, moving an atom of H in PrH₂ by 1.4 Å, and another search could end elsewhere."]}, "run_times": ["structure search with the learned potential PET-MAD and D3 (104 atoms): 247 s on 16 vCPUs (AMD EPYC).", "r²SCAN+rVV10 relaxation of a slab in our DFT code, 3 runs (48 to 104 atoms): 103 to 293 s each on 16 vCPUs (AMD EPYC, Intel Xeon).", "r²SCAN+rVV10 single point of a slab in our DFT code, 3 runs (48 to 104 atoms): 33 to 532 s each on 16 vCPUs (AMD EPYC, Intel Xeon)."]}